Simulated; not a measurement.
{"formula": "TlBa2PuF8", "space_group": "I-4m2", "property": "orbital make-up of the electronic states", "method": {"name": "r²SCAN+U (U = 1 eV on Pu), with Löwdin's projections of the states", "program": "dft", "known_error": "We haven't tested it with a U on an f shell, and without a U another choice of orbitals often changes a share by 10 to 60% of itself, and typically moves a centre by 0.1 eV, or by 0.3 for an early metal's d and 0.7 for a metal's p."}, "notes": ["The DFT code projects the states on free atoms' orbitals, made orthogonal by Löwdin's method, and our own script averages over energy, so counts and shares are approximate.", "A shell's centre is the mean energy of the middle 80% of its filled states, over all its element's atoms, and its marks are the means around their 10% and 90% points. Its count includes its share of the bonds, so a formally empty shell has one too.", "What a shell has below the lowest energy that is counted, as in the 2s bands of N, O and F, is left out, so its count can be short.", "Energies are from the valence-band top, and states are counted down to −12 eV, or −17 for Tl 6s and Ba 5p. A shell may have gaps between its marks, so its centre is a mean and needn't be a level. Weight in a distant band can pull a mark far out, and the centre too.", "The U lowers the filled states of the shell that it acts on and raises the empty ones, so these figures depend on its size.", "In reality the 5f states of Pu are much changed by spin–orbit coupling and by correlation, which are left out, so their figures are only a rough guide.", "The shares of the highest filled and the lowest empty state are means over any states that are degenerate with them. Those within 0.3 eV can differ, since a flatter band nearby can outweigh that state.", "The rest of the states lies in shells that aren't named, such as most elements' outer s, or in no orbital, as between the atoms. Most metals' empty p shells aren't projected on, so their neighbours' counts and shares take in part of that weight.", "The empty d shell of Ba is projected on for the shares, and not for the counts.", "The d shells of Ba and Pu are wide enough to take in part of the neighbours' states, so their weight in the filled states can be too high.", "These states are calculated without spin–orbit coupling, which would split Ba 5p and Tl 6p.", "The remaining notes are on the crystal's structure and ground state.", "With spin–orbit coupling a gap in r²SCAN+U is usually too narrow, so it needn't be nearer the real one than the gap without.", "r²SCAN+U can choose the wrong magnetic order, or give one to a crystal that really has none."], "caution": "The crystal's structure or ground state is in some doubt; see the notes after the results.", "values": {"filled_shells": {"Tl 6s": {"electrons_per_atom": 1.9, "centre_eV": -3.97, "lower_mark_eV": -6.7, "upper_mark_eV": -2.3}, "Tl 6p": {"electrons_per_atom": 0.4, "centre_eV": -5.25, "lower_mark_eV": -5.8, "upper_mark_eV": -4.5}, "Ba 5p": {"electrons_per_atom": 5.9, "centre_eV": -12.24, "lower_mark_eV": -12.4, "upper_mark_eV": -10.9}, "Pu 6d": {"electrons_per_atom": 0.9, "centre_eV": -5.63, "lower_mark_eV": -6.2, "upper_mark_eV": -5.0}, "Pu 5f": {"electrons_per_atom": 5.2, "centre_eV": -0.52, "lower_mark_eV": -2.6, "upper_mark_eV": 0.0}, "F 2p": {"electrons_per_atom": 5.6, "centre_eV": -4.89, "lower_mark_eV": -5.8, "upper_mark_eV": -4.2}}, "shares_within_0.3_eV_of_the_valence_band_top_percent": {"Pu 5f": 95, "F 2p": 4, "the rest": 1}, "shares_within_0.3_eV_of_the_conduction_band_bottom_percent": {"Pu 5f": 96, "F 2p": 2, "Ba 5d": 1, "the rest": 1}, "shares_of_the_highest_filled_state_percent": {"Pu 5f": 95, "F 2p": 4, "the rest": 1}, "shares_of_the_lowest_empty_state_percent": {"Pu 5f": 95, "F 2p": 2, "Ba 5d": 1, "the rest": 1}, "other_spins_edge_below_the_valence_band_top_eV": 2.21, "other_spins_edge_above_the_conduction_band_bottom_eV": 0.99, "top_and_bottom_have_opposite_spins": false}, "structure": {"cell": {"a": 6.046, "c": 12.333}, "sites": [["Tl", "2a", 0, 0, 0], ["Ba", "2b", 0, 0, 0.5], ["Ba", "2c", 0, 0.5, 0.25], ["Pu", "2d", 0, 0.5, 0.75], ["F", "16j", 0.2237, 0.2591, 0.638]], "relaxed_in": "r²SCAN+U (U = 1 eV on Pu)", "starting_structure": "a calculated one from the Alexandria database"}, "ground_state": {"method": "r²SCAN+U", "program": "dft", "energy_above_hull_meV_per_atom": 21, "magnetic_order": "ferromagnetic", "kind_of_order_is_decided_in_this_method": false}, "notes_on_the_results": {"notes": ["The highest energy at which Ba 5p holds most of the states is −12.06 eV, and the next band begins 1.10 eV above that.", "The remaining notes are on the crystal's structure and ground state.", "The ground state's moments on plutonium are the spins alone, without the orbital moments that spin–orbit coupling brings. The real moments on plutonium, and their order, may be quite different, or they may vanish.", "The magnetic order is undecided, since the lowest states are too close to rank with confidence.", "An order of the f orbitals strains the crystal by up to 0.6% and shifts atoms by up to 0.03 Å, which is averaged out in the structure that is given.", "The electrons with a U may settle in several states, and this is the lowest that a search found in this cell."]}, "run_times": {"this_property": ["r²SCAN+U single point with density of states, 2 runs (12 atoms, 100 k-points, 900-point k-mesh for the density of states, spin-polarised): 73 s to 2.7 min each on 16 vCPUs.", "Of these, the runs added for the analysis of the shells (methods run: r²SCAN+U) used 44 vCPU-minutes.", "Of these, the runs added for the analysis of the band edges (methods run: r²SCAN+U) used 19 vCPU-minutes.", "A calculation may also rest on runs that weren't added for it."]}}